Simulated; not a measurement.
{"material": "BiI₃ on In₂Se₃-tet", "family": "stacked monolayers of unlike semiconductors", "design": {"first": "In2Se3-tet", "second": "BiI3"}, "what": "The band offsets of one monolayer on another. The barrier for an electron is the second sheet's conduction edge less the first's, and for a hole the first's valence edge less the second's. Where a sheet's two faces are of different elements, the one named last faces the other sheet. A polar sheet's free structure may be given either way up. No sheet's stability was tested. Structures are Cartesian, in Å.", "method": "The programs are VASP 6.6.1 (our patched build r9) and our DFT code, both without spin polarisation. Each free sheet is relaxed in r²SCAN+rVV10 in VASP, within its structure type, after a rough relaxation in PBEsol. Its band edges against the vacuum are from HSE06 in VASP, plus a shift by spin–orbit coupling. Its r²SCAN edges, which are given for comparison, are also VASP's, without the coupling. For In₂Se₃-tet, the spin–orbit shift is from r²SCAN in VASP. The rise in the vacuum level across In₂Se₃-tet is from HSE06 in VASP, without the coupling. For BiI₃, the spin–orbit shift is the difference between HSE06's bands with and without the coupling, in our DFT code. A slightly strained common cell gives the spacing, the binding and the dipole that joining makes, which is added to the offsets. The stack is relaxed in r²SCAN+rVV10 in VASP, with no dipole correction, and then in our DFT code, with a dipole correction, to forces of 0.03 eV/Å. Its binding and dipole are from single points in r²SCAN+rVV10 in our DFT code, with a dipole correction and without spin–orbit coupling. The common cell stands for a twisted or incommensurate stack, on which the spacing and binding depend. The sheets' mixing of states and screening of each other are left out, as are excitons, and an alloy is one ordered cell. The check against measurements used only VASP, with spin–orbit shifts from r²SCAN, so the steps in our DFT code are untested against measurement.", "check_against_measurements": {"summary": "No barrier for electrons was scored against a measurement in this family. Five between dichalcogenides of Mo, W or Pt were missed by 0.07 eV on average (Baranowski 2017, Li 2021, Catanzaro 2023, Zhao 2024, Zhang 2025). The one that was found for another sheet, from MoS₂ into BN, is converted from two measurements for holes that disagree (Xing 2020, Huberich 2026), and the calculation is 1.3 eV under their mean. The barrier for holes failed its check, mostly through doubtful measurements that it missed by up to 2.8 eV, as from WSe₂ into SnS₂ (Zribi 2019). It was 0.4 to 0.5 eV too small into BN from three dichalcogenides (Ulstrup 2019, Sushko 2020, Magorrian 2022), and 0.4 too large from MoSe₂ into PbI₂ (Xiao 2020). From WS₂ into GaS it is 0.97 eV, against 0.58 for stoichiometric GaS and 0.92 for a sulphur-poor film (Lu 2021). The least change below is a guess from those misses. No binding energy was checked.", "properties": {"barrier for electrons": {"bar": "unchecked", "least_change_taken_as_resolved": "0.6 eV"}}, "failed": {"barrier for holes": "an error in a change of 1.12 eV, against a bar of 0.35 and 1.07 for predicting no change, mostly through three doubtful measurements among nine"}}, "first": {"name": "In2Se3-tet", "formula": "In2Se3", "structure_type": "the polar α form, whose octahedral In is nearer the other sheet for oct, and whose tetrahedral In for tet", "edges_against_the_facing_vacuum_eV": {"r2SCAN": {"valence": -5.31, "conduction": -4.104}, "HSE06": {"valence": -5.556, "conduction": -3.999}, "HSE06_with_spin_orbit_shift": {"valence": -5.501, "conduction": -3.997}}, "edges_in_this_cell's_zone": ["Γ", "Γ"], "gap_eV": 1.504, "least_direct_gap_eV": 1.504, "vacuum_rise_from_far_to_facing_side_eV": -1.433, "before_relaxing": {"symbols": ["Se", "In", "Se", "In", "Se"], "cell": [[4.0348, 0.0, 0.0], [-2.0174, 3.494239, 0.0], [0.0, 0.0, 20.217328]], "positions": [[0.0, 0.0, 7.0], [0.0, 2.329493, 8.199109], [0.0, 2.329493, 10.819109], [2.0174, 1.164746, 12.018218], [0.0, 0.0, 13.217328]]}, "relaxed": {"symbols": ["Se", "In", "Se", "In", "Se"], "cell": [[4.032916, 0.0, 0.0], [-2.016458, 3.492607, 0.0], [0.0, 0.0, 20.744168]], "positions": [[0.0, 0.0, 7.0], [-0.0, 2.328405, 8.237844], [-0.0, 2.328405, 10.748834], [2.016458, 1.164202, 12.42927], [0.0, 0.0, 13.744168]]}}, "second": {"name": "BiI3", "formula": "BiI3", "structure_type": "a honeycomb of octahedra, like BiI₃", "edges_against_the_facing_vacuum_eV": {"r2SCAN": {"valence": -6.757, "conduction": -3.831}, "HSE06": {"valence": -7.041, "conduction": -3.775}, "HSE06_with_spin_orbit_shift": {"valence": -6.775, "conduction": -4.74}}, "edges_in_this_cell's_zone": ["0.28 Å⁻¹ from Γ", "Γ"], "gap_eV": 2.035, "least_direct_gap_eV": 2.181, "vacuum_rise_from_far_to_facing_side_eV": -0.0, "before_relaxing": {"symbols": ["I", "I", "I", "Bi", "I", "I", "Bi", "I"], "cell": [[7.455266, 0.0, 0.0], [-3.727633, 6.45645, 0.0], [0.0, 0.0, 17.396724]], "positions": [[1.242544, 2.15215, 7.0], [2.485089, 0.0, 10.396724], [4.970178, -0.0, 7.0], [0.0, 4.3043, 8.698362], [2.485089, 4.3043, 10.396724], [-2.485089, 4.3043, 7.0], [3.727633, 2.15215, 8.698362], [-1.242544, 2.15215, 10.396724]]}, "relaxed": {"symbols": ["I", "I", "I", "Bi", "I", "I", "Bi", "I"], "cell": [[7.569155, 0.0, 0.0], [-3.784578, 6.555081, 0.0], [0.0, 0.0, 17.616638]], "positions": [[1.27976, 2.216609, 7.0], [2.559519, 0.0, 10.616638], [5.009636, 0.0, 7.0], [0.0, 4.370054, 8.808319], [2.504818, 4.338472, 10.616638], [-2.504818, 4.338472, 7.0], [3.784578, 2.185027, 8.808319], [-1.27976, 2.216609, 10.616638]]}}, "alignment": "type II, with electrons in BiI₃ and holes in In₂Se₃-tet, 0.74 eV apart", "barriers_from_first_into_second_eV": {"electron": -0.768, "hole": 1.298}, "stack": {"principal_strains": [[0.0207, 0.0207], [-0.0195, -0.0195]], "spacing_A": 3.573, "rigid_binding_meV_per_A2": 10.57, "rise_of_second_sheet_by_the_dipole_eV": -0.025, "before_relaxing": {"symbols": ["Se", "In", "Se", "In", "Se", "Se", "In", "Se", "In", "Se", "Se", "In", "Se", "In", "Se", "Se", "In", "Se", "In", "Se", "Se", "In", "Se", "In", "Se", "Se", "In", "Se", "In", "Se", "Se", "In", "Se", "In", "Se", "Se", "In", "Se", "In", "Se", "Se", "In", "Se", "In", "Se", "Se", "In", "Se", "In", "Se", "Se", "In", "Se", "In", "Se", "Se", "In", "Se", "In", "Se", "Se", "In", "Se", "In", "Se", "I", "I", "I", "Bi", "I", "I", "Bi", "I", "I", "I", "I", "Bi", "I", "I", "Bi", "I", "I", "I", "I", "Bi", "I", "I", "Bi", "I", "I", "I", "I", "Bi", "I", "I", "Bi", "I"], "cell": [[14.842604, 0.0, 0.0], [-7.421301, 12.854071, 0.0], [0.0, 0.0, 27.834806]], "positions": [[-3.425215, 11.865297, 13.744168], [-1.712607, 10.217338, 12.506324], [-1.712607, 10.217338, 9.995334], [-3.996085, 9.558156, 8.314898], [-3.425215, 11.865297, 7.0], [0.57087, 10.876522, 13.744168], [2.283479, 9.228564, 12.506324], [2.283479, 9.228564, 9.995334], [0.0, 8.569381, 8.314898], [0.57087, 10.876522, 7.0], [4.566956, 9.887747, 13.744168], [6.279564, 8.239789, 12.506324], [6.279564, 8.239789, 9.995334], [3.996086, 7.580606, 8.314898], [4.566956, 9.887747, 7.0], [8.563041, 8.898972, 13.744168], [10.27565, 7.251014, 12.506324], [10.27565, 7.251014, 9.995334], [7.992172, 6.591832, 8.314898], [8.563041, 8.898972, 7.0], [-2.283477, 7.910198, 13.744168], [-0.570869, 6.26224, 12.506324], [-0.570869, 6.26224, 9.995334], [-2.854347, 5.603057, 8.314898], [-2.283477, 7.910198, 7.0], [1.712609, 6.921423, 13.744168], [3.425217, 5.273465, 12.506324], [3.425217, 5.273465, 9.995334], [1.141739, 4.614282, 8.314898], [1.712609, 6.921423, 7.0], [5.708694, 5.932648, 13.744168], [7.421303, 4.28469, 12.506324], [7.421303, 4.28469, 9.995334], [5.137824, 3.625508, 8.314898], [5.708694, 5.932648, 7.0], [9.70478, 4.943874, 13.744168], [11.417388, 3.295915, 12.506324], [11.417388, 3.295915, 9.995334], [9.13391, 2.636733, 8.314898], [9.70478, 4.943874, 7.0], [-1.141738, 3.955099, 13.744168], [0.57087, 2.307141, 12.506324], [0.57087, 2.307141, 9.995334], [13.129996, 1.647958, 8.314898], [-1.141738, 3.955099, 7.0], [2.854347, 2.966324, 13.744168], [4.566955, 1.318366, 12.506324], [4.566955, 1.318366, 9.995334], [2.283477, 0.659183, 8.314898], [2.854347, 2.966324, 7.0], [6.850433, 1.977549, 13.744168], [8.563041, 0.329591, 12.506324], [8.563041, 0.329591, 9.995334], [-1.141738, 12.52448, 8.314898], [6.850433, 1.977549, 7.0], [10.846518, 0.988775, 13.744168], [5.137826, 12.194888, 12.506324], [5.137826, 12.194888, 9.995334], [2.854348, 11.535705, 8.314898], [10.846518, 0.988775, 7.0], [0.0, 0.0, 13.744168], [-5.708693, 11.206113, 12.506324], [-5.708693, 11.206113, 9.995334], [6.850433, 10.546931, 8.314898], [0.0, 0.0, 7.0], [-2.145889, 4.423725, 20.834806], [10.187192, 4.423726, 17.218168], [8.986063, 2.34331, 20.834806], [0.31, 4.45469, 19.026487], [-0.944761, 2.34331, 17.218168], [1.511129, 6.597036, 20.834806], [11.441953, 2.312345, 19.026487], [-0.891128, 6.597036, 17.218168], [5.275412, 4.423725, 20.834806], [2.76589, 4.423726, 17.218168], [1.564761, 2.34331, 20.834806], [7.731302, 4.45469, 19.026487], [6.47654, 2.34331, 17.218168], [8.932431, 6.597036, 20.834806], [4.020651, 2.312345, 19.026487], [6.530174, 6.597036, 17.218168], [-5.85654, 10.850761, 20.834806], [6.476542, 10.850761, 17.218168], [5.275413, 8.770346, 20.834806], [-3.40065, 10.881726, 19.026487], [-4.655412, 8.770345, 17.218168], [5.221779, 0.17, 20.834806], [7.731302, 8.73938, 19.026487], [2.819523, 0.17, 17.218168], [1.564762, 10.850761, 20.834806], [-0.94476, 10.850761, 17.218168], [-2.145889, 8.770346, 20.834806], [4.020652, 10.881726, 19.026487], [2.76589, 8.770345, 17.218168], [12.643081, 0.17, 20.834806], [0.31, 8.73938, 19.026487], [10.240825, 0.17, 17.218168]]}, "relaxed": {"symbols": ["Se", "In", "Se", "In", "Se", "Se", "In", "Se", "In", "Se", "Se", "In", "Se", "In", "Se", "Se", "In", "Se", "In", "Se", "Se", "In", "Se", "In", "Se", "Se", "In", "Se", "In", "Se", "Se", "In", "Se", "In", "Se", "Se", "In", "Se", "In", "Se", "Se", "In", "Se", "In", "Se", "Se", "In", "Se", "In", "Se", "Se", "In", "Se", "In", "Se", "Se", "In", "Se", "In", "Se", "Se", "In", "Se", "In", "Se", "I", "I", "I", "Bi", "I", "I", "Bi", "I", "I", "I", "I", "Bi", "I", "I", "Bi", "I", "I", "I", "I", "Bi", "I", "I", "Bi", "I", "I", "I", "I", "Bi", "I", "I", "Bi", "I"], "cell": [[14.842604, 0.0, 0.0], [-7.421301, 12.854071, 0.0], [0.0, 0.0, 28.007174]], "positions": [[-3.432816, 11.747553, 13.710978], [-1.71816, 10.118475, 12.504208], [-1.726686, 10.113616, 9.991719], [-4.015585, 9.445234, 8.342826], [-3.453459, 11.750255, 7.064274], [0.584042, 10.776346, 13.670504], [2.286843, 9.110123, 12.499136], [2.268365, 9.127568, 9.987131], [-0.01972, 8.45977, 8.339315], [0.548431, 10.75843, 7.045611], [4.560126, 9.784103, 13.698186], [6.250487, 8.122296, 12.498062], [6.256001, 8.132063, 9.986913], [3.970169, 7.488057, 8.3321], [4.551541, 9.791783, 7.057422], [8.521094, 8.788465, 13.701194], [10.244391, 7.169863, 12.486181], [10.252906, 7.14718, 9.975796], [7.966463, 6.492491, 8.308073], [8.538731, 8.80884, 7.062889], [-2.318711, 7.819904, 13.695903], [-0.590248, 6.181191, 12.506429], [-0.588867, 6.165335, 9.993614], [-2.866026, 5.497291, 8.314917], [-2.301275, 7.808066, 7.05741], [1.696826, 6.816097, 13.711032], [3.382083, 5.151852, 12.499361], [3.406292, 5.16886, 9.987803], [1.134623, 4.517691, 8.342241], [1.693395, 6.820202, 7.058917], [5.674229, 5.800625, 13.670306], [7.386086, 4.169213, 12.457869], [7.400756, 4.177984, 9.947723], [5.119946, 3.526794, 8.310556], [5.67708, 5.840587, 7.046127], [9.665624, 4.84815, 13.636028], [11.406966, 3.218795, 12.462068], [11.397293, 3.199225, 9.952112], [9.116371, 2.534705, 8.276834], [9.688121, 4.853083, 7.032872], [-1.171011, 3.877321, 13.686831], [0.546266, 2.214564, 12.512143], [0.554089, 2.208675, 10.000282], [13.120749, 1.552452, 8.323458], [-1.140619, 3.857132, 7.054237], [2.840199, 2.841445, 13.699316], [4.538581, 1.190396, 12.491492], [4.553484, 1.210685, 9.980169], [2.273464, 0.557427, 8.347829], [2.833662, 2.860072, 7.060181], [6.849453, 1.846089, 13.631063], [8.574128, 0.212404, 12.451372], [8.550313, 0.227359, 9.942915], [-1.161634, 12.411132, 8.310362], [6.822193, 1.867319, 7.032599], [10.844388, 0.908255, 13.641436], [5.141287, 12.089227, 12.499078], [5.121182, 12.096263, 9.987457], [2.829863, 11.436134, 8.310411], [10.84466, 0.884878, 7.035024], [-0.012863, -0.090186, 13.717422], [-5.72673, 11.100949, 12.526149], [-5.727448, 11.101456, 10.013324], [6.828082, 10.451443, 8.345282], [-0.006159, -0.101001, 7.070102], [-2.095126, 4.638569, 20.973655], [10.301835, 4.642397, 17.373307], [9.00006, 2.545385, 21.017279], [0.334774, 4.642855, 19.072683], [-0.899191, 2.407585, 17.339358], [1.557528, 6.821469, 20.865884], [11.480204, 2.476709, 19.192368], [-0.900398, 6.748747, 17.190937], [5.288844, 4.695165, 20.947843], [2.820132, 4.714203, 17.257112], [1.593605, 2.545207, 20.944068], [7.793471, 4.686727, 19.160253], [6.542142, 2.589543, 17.291854], [9.035572, 6.858776, 20.949876], [4.0572, 2.563362, 19.094557], [6.619445, 6.805293, 17.240622], [-5.842487, 11.141853, 20.893277], [6.513606, 11.06481, 17.212385], [5.306523, 8.89121, 20.881536], [-3.372317, 11.132804, 19.049591], [-4.579267, 8.988066, 17.211021], [5.313119, 0.403741, 20.890985], [7.794389, 8.965623, 19.070475], [2.82568, 0.447903, 17.219296], [1.559231, 11.028793, 20.887884], [-0.93362, 11.095943, 17.183469], [-2.147054, 8.96084, 20.854408], [4.046923, 11.046312, 19.078867], [2.790386, 8.961733, 17.172473], [12.687743, 0.282776, 20.98882], [0.316322, 8.933874, 19.007321], [10.157356, 0.369558, 17.369784]]}}, "run_times": ["HSE06 bands of a free sheet in our DFT code, on 6×6 k-points (8 atoms): 24 s on 16 vCPUs (AMD EPYC).", "HSE06 bands of a free sheet with spin–orbit coupling in our DFT code, on 6×6 k-points (8 atoms): 1,705 s on 16 vCPUs (AMD EPYC).", "relaxation in r²SCAN+rVV10, in our DFT code (97 atoms): 374 s on 16 vCPUs (Intel Xeon).", "single point in r²SCAN+rVV10, in our DFT code, 3 runs (32 to 97 atoms): 24 to 64 s each on 16 vCPUs (AMD EPYC)."]}